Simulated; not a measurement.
{"material": "amorphous SiO₂/largely crystalline HfO₂ with an oxide layer of 50% Ba and 50% Y, at 3.6×10¹⁴ cations/cm²", "family": "thinner and thicker dipole layers between amorphous silica and largely crystalline hafnia", "design": {"dopant": "Y", "codopant": "Ba", "share": 50, "cations": 4}, "added_cations_1e14_per_cm2": {"Ba": 1.81, "Y": 1.81}, "method": "Learned potentials made this structure. NEP89 quenched the two films, and PET-MAD relaxed them, and then, with every mass set to 25 u, melted the middle of the stack at 5000 K, held it at 3200 K for 4.5 ps, cooled it to 1400 K in 9 ps and then to 100 K, and relaxed it. r²SCAN at 500 eV (PAW, Γ point, dipole correction) then relaxed it for up to 12 steps, towards 0.12 eV/Å. Atoms tagged 0 stayed where the potentials put them, and those tagged 2 moved as one body. The undoped stacks' and crystalline oxides' values were calculated beforehand in the DFT code, with the same PAW files. A threshold shift is the vacuum step of a blank, which is the same stack with a layer of HfO₂, less this stack's. The blank's layer has as many cations as this one. What HSE06 adds to the blank is taken from a blank with eight. No cell was tested for whether bonds still join the silica to the hafnia.", "check_against_measurements": "At this dose the method failed its check. With La, Al and Y, mean shifts from the blank were 0.165 V off, where predicting no shift gives 0.166, though the three came out in the measured order. From the stack with no layer, which wasn't the check's zero, they were 0.05 V off. The measured values were interpolated or scaled from other doses, and the other elements and quantities are unchecked at this one. No measured shift was compared for Ba. Measured with Y alone, in other stacks: −0.14 V for 0.1 nm of its oxide, and −0.22 V for 0.7 nm (Zheng et al., IEEE Transactions on Electron Devices, 2022).", "limits": "There is no silicon channel, gate metal or fixed charge, and the layer was put at the interface by hand. The potentials have no explicit long-range electrostatics. PET-MAD's energies favour large dipoles more than r²SCAN's do, so it probably exaggerates differences between layers. The slab's free faces can set its gap. The melt's height is fixed by an assumed volume for each oxide, which the added thickness mostly repeats.", "note": "This is one small glass. Its step scatters from glass to glass by 0.6 to 1.2 V, depending on the layer, so only the mean of many is a prediction. A state's shares are as the DFT code divides it among the atoms, and another division would give other shares.", "zero_of_the_shifts": "The blank only adds HfO₂ to HfO₂, which should shift nothing, yet its vacuum step lies 0.21 ± 0.05 V from that of the stack with no layer, for an unknown cause. So the zero of these shifts is unsure by about that much, and those from the blank were mostly more negative than the measured ones.", "threshold_shift_of_all_cells_V": {"mean": -0.535, "standard_error": 0.074, "cells": 128, "mean_from_the_stack_with_no_layer": -0.322}, "r2SCAN": {"vacuum_step_hafnia_less_silica_eV": 0.001, "slab_gap_eV": 3.819, "highest_filled_state_shares": {"O": 0.93, "Si": 0.01, "Hf": 0.04, "Y": 0.01, "Ba": 0.0}, "lowest_empty_state_shares": {"O": 0.69, "Si": 0.27, "Hf": 0.01, "Y": 0.01, "Ba": 0.02}, "threshold_shift_V": -1.895, "largest_force_left_eV_per_angstrom": 0.098, "dopants": {"Ba": {"effective_coordination_number": 5.21, "oxygen_bond_angstrom": 2.717, "share_of_its_oxygens_on_Si": 0.38, "share_of_its_oxygens_on_Hf": 0.69}, "Y": {"effective_coordination_number": 5.15, "oxygen_bond_angstrom": 2.315, "share_of_its_oxygens_on_Si": 0.36, "share_of_its_oxygens_on_Hf": 0.64}}, "Si_O_Si_bridges": 46, "oxygens_on_one_Si": 4, "O_O_bonds": 0}, "structure_from_the_learned_potentials": {"cell_angstrom": [10.5, 10.5, 28.0], "elements": "O O O Si O Si O Si O O O Si Si O Si O Si O O Si O O O Si Si O O O Si Si O Si O Si O Si O Si O Si O O Si O Si O O O O Si O O O O O O O O O O Si O Si O Si O O O O O Si O O O O O Hf O Hf Hf Hf Hf O O O O Hf O O Hf O O Hf O O Hf O O Hf O O O Hf O O O O Hf O Hf Hf O O O Hf O Hf O Hf O Hf O O Hf O O O O O O O O O O Hf Hf O Hf O Hf O O Hf O O O O Y O Ba Ba O Y", "tags": "000101100101110000010110110111000110101010011011010010101100001101010001111121112211212122222212221121112121221222111212111222212112112122122112111111111", "positions_angstrom": [[5.747, 2.725, 7.636], [1.735, 3.892, 5.667], [0.318, 4.396, 7.814], [6.178, 3.2, 9.119], [6.294, 5.914, 7.496], [3.792, 4.632, 10.63], [0.227, 4.064, 10.294], [0.259, 4.372, 6.186], [9.318, 0.576, 5.406], [4.581, 6.183, 13.8], [5.131, 6.697, 5.4], [9.37, 8.751, 11.21], [1.031, 4.907, 9.194], [10.425, 2.269, 12.157], [8.843, 1.992, 6.066], [10.344, 5.91, 5.783], [7.461, 5.685, 8.598], [9.013, 8.357, 6.046], [1.593, 8.544, 7.77], [6.233, 9.149, 11.12], [6.5, 4.325, 5.445], [5.48, 8.833, 9.747], [9.846, 10.031, 12.17], [5.953, 2.95, 6.047], [1.304, 8.063, 9.289], [5.674, 8.134, 12.237], [3.918, 0.04, 8.632], [8.894, 4.61, 11.921], [8.156, 6.008, 11.598], [4.084, 8.912, 8.975], [9.634, 3.344, 5.576], [9.035, 6.769, 6.248], [1.346, 0.962, 8.438], [10.406, 3.939, 11.882], [5.763, 2.302, 12.97], [6.416, 5.857, 5.867], [0.07, 8.755, 10.1], [2.049, 9.017, 6.287], [6.446, 2.061, 10.229], [10.226, 0.905, 8.469], [7.491, 6.29, 10.117], [4.352, 7.884, 7.739], [3.193, 3.701, 6.395], [0.894, 6.518, 9.3], [5.267, 6.563, 12.424], [0.735, 9.336, 5.43], [2.781, 8.491, 9.917], [4.387, 6.092, 11.142], [9.304, 1.963, 7.635], [6.489, 1.544, 11.769], [8.743, 6.346, 7.82], [9.842, 10.011, 7.742], [0.93, 4.586, 12.863], [4.4, 3.028, 5.482], [7.834, 9.161, 10.802], [3.531, 5.275, 6.876], [5.018, 4.099, 9.724], [2.603, 4.701, 9.509], [7.236, 1.981, 5.731], [2.794, 10.474, 6.395], [9.833, 9.723, 6.142], [7.792, 6.409, 5.292], [9.514, 1.052, 11.59], [8.041, 1.346, 12.15], [3.943, 6.858, 6.503], [9.707, 0.988, 9.993], [7.516, 4.09, 8.915], [9.198, 7.261, 11.835], [2.828, 7.73, 5.689], [3.059, 2.506, 7.518], [2.815, 0.906, 7.747], [5.74, 0.093, 11.676], [4.314, 2.4, 16.924], [9.369, 0.444, 18.238], [4.012, 5.278, 18.028], [1.432, 5.955, 15.23], [0.492, 5.625, 22.277], [1.787, 0.296, 18.677], [5.321, 2.26, 14.974], [0.526, 9.204, 18.452], [2.243, 8.29, 21.173], [7.491, 5.626, 22.277], [8.787, 4.943, 15.436], [0.709, 1.12, 16.386], [7.492, 6.878, 20.694], [7.41, 2.676, 17.051], [9.241, 8.289, 21.176], [5.761, 2.84, 19.114], [7.489, 4.154, 20.89], [5.738, 3.038, 21.18], [0.49, 9.405, 20.89], [9.24, 4.478, 22.705], [7.492, 0.374, 22.283], [7.489, 1.628, 20.702], [3.346, 2.391, 14.486], [0.491, 0.373, 22.284], [5.746, 9.727, 22.705], [2.241, 4.476, 22.707], [8.872, 4.198, 17.294], [5.847, 0.297, 18.416], [7.494, 9.407, 20.886], [5.745, 7.953, 19.038], [7.695, 7.268, 18.447], [5.717, 4.148, 15.462], [5.736, 1.67, 22.656], [6.913, 5.526, 17.531], [2.239, 6.918, 22.645], [2.425, 0.842, 15.553], [5.741, 6.921, 22.647], [3.99, 5.626, 22.276], [5.549, 9.557, 16.841], [3.988, 4.153, 20.887], [9.239, 9.725, 22.708], [9.243, 1.668, 22.656], [0.468, 1.97, 18.328], [9.113, 2.916, 19.072], [7.576, 1.432, 18.624], [2.238, 1.666, 22.658], [10.231, 6.627, 15.853], [5.738, 4.48, 22.702], [5.437, 4.053, 17.547], [2.193, 8.105, 18.977], [2.328, 2.72, 18.998], [2.239, 3.036, 21.182], [0.491, 6.878, 20.692], [3.991, 6.878, 20.692], [2.244, 9.724, 22.703], [0.266, 8.484, 16.65], [9.243, 6.919, 22.649], [9.248, 8.383, 19.11], [9.372, 6.157, 17.71], [0.491, 1.626, 20.7], [2.073, 10.416, 13.964], [4.496, 7.872, 16.696], [9.239, 3.038, 21.181], [3.936, 7.165, 18.444], [3.988, 1.627, 20.7], [5.744, 8.29, 21.173], [6.851, 5.964, 12.614], [3.993, 0.373, 22.283], [3.996, 9.406, 20.889], [8.802, 7.484, 14.772], [3.728, 1.288, 18.578], [0.491, 4.153, 20.89], [3.398, 3.772, 11.904], [7.307, 8.456, 16.881], [0.174, 3.549, 17.137], [2.726, 4.799, 14.016], [3.63, 10.441, 16.918], [9.147, 10.048, 15.337], [2.896, 1.167, 12.043], [6.029, 0.402, 15.393], [7.037, 6.123, 15.104]]}, "structure_after_r2SCAN": {"cell_angstrom": [10.5, 10.5, 28.0], "elements": "O O O Si O Si O Si O O O Si Si O Si O Si O O Si O O O Si Si O O O Si Si O Si O Si O Si O Si O Si O O Si O Si O O O O Si O O O O O O O O O O Si O Si O Si O O O O O Si O O O O O Hf O Hf Hf Hf Hf O O O O Hf O O Hf O O Hf O O Hf O O Hf O O O Hf O O O O Hf O Hf Hf O O O Hf O Hf O Hf O Hf O O Hf O O O O O O O O O O Hf Hf O Hf O Hf O O Hf O O O O Y O Ba Ba O Y", "tags": "000101100101110000010110110111000110101010011011010010101100001101010001111121112211212122222212221121112121221222111212111222212112112122122112111111111", "positions_angstrom": [[5.747, 2.725, 7.636], [1.735, 3.892, 5.667], [0.318, 4.396, 7.814], [6.222, 3.145, 9.126], [6.294, 5.914, 7.496], [3.839, 4.752, 10.531], [0.426, 4.032, 10.317], [0.259, 4.372, 6.186], [9.318, 0.576, 5.406], [4.532, 6.412, 13.538], [5.131, 6.697, 5.4], [9.428, 8.756, 11.175], [1.087, 4.926, 9.17], [10.48, 2.264, 12.12], [8.843, 1.992, 6.066], [10.344, 5.91, 5.783], [7.461, 5.685, 8.598], [9.013, 8.357, 6.046], [1.593, 8.544, 7.77], [6.348, 9.212, 11.011], [6.5, 4.325, 5.445], [5.555, 8.9, 9.659], [9.853, 10.023, 12.158], [5.953, 2.95, 6.047], [1.35, 8.059, 9.297], [5.861, 8.165, 12.114], [3.918, 0.04, 8.632], [8.946, 4.596, 11.776], [8.194, 6.001, 11.55], [4.119, 8.917, 8.971], [9.634, 3.344, 5.576], [9.035, 6.769, 6.248], [1.346, 0.962, 8.438], [10.457, 3.93, 11.879], [5.77, 2.403, 12.813], [6.416, 5.857, 5.867], [0.154, 8.8, 10.095], [2.049, 9.017, 6.287], [6.653, 1.987, 10.151], [10.226, 0.905, 8.469], [7.501, 6.315, 10.083], [4.352, 7.884, 7.739], [3.193, 3.701, 6.395], [0.878, 6.527, 9.3], [5.34, 6.627, 12.201], [0.735, 9.336, 5.43], [2.839, 8.445, 9.9], [4.606, 6.183, 10.821], [9.304, 1.963, 7.635], [6.577, 1.569, 11.728], [8.743, 6.346, 7.82], [9.842, 10.011, 7.742], [0.889, 4.551, 12.951], [4.4, 3.028, 5.482], [7.935, 9.208, 10.668], [3.531, 5.275, 6.876], [4.974, 3.838, 9.825], [2.693, 4.798, 9.362], [7.236, 1.981, 5.731], [2.794, 10.474, 6.395], [9.833, 9.723, 6.142], [7.792, 6.409, 5.292], [9.565, 1.047, 11.592], [8.105, 1.36, 12.204], [3.943, 6.858, 6.503], [9.721, 0.996, 9.987], [7.516, 4.09, 8.915], [9.25, 7.246, 11.733], [2.828, 7.73, 5.689], [3.059, 2.506, 7.518], [2.815, 0.906, 7.747], [5.839, 0.12, 11.626], [4.094, 2.541, 16.66], [9.075, 0.662, 17.814], [3.616, 5.478, 17.666], [1.295, 6.261, 14.98], [0.195, 5.842, 21.878], [1.492, 0.497, 18.278], [5.281, 2.403, 14.855], [0.21, 9.421, 18.089], [1.946, 8.506, 20.774], [7.194, 5.843, 21.878], [8.48, 5.197, 15.063], [0.515, 1.324, 15.972], [7.196, 7.095, 20.295], [7.044, 2.819, 16.516], [8.944, 8.506, 20.777], [5.593, 3.088, 18.736], [7.193, 4.371, 20.491], [5.442, 3.255, 20.781], [0.194, 9.621, 20.491], [8.943, 4.695, 22.306], [7.196, 0.59, 21.884], [7.192, 1.844, 20.303], [3.324, 2.42, 14.229], [0.195, 0.589, 21.885], [5.449, 9.943, 22.306], [1.944, 4.692, 22.308], [8.545, 4.388, 16.871], [5.581, 0.476, 18.118], [7.197, 9.624, 20.487], [5.434, 8.201, 18.604], [7.419, 7.393, 18.117], [5.268, 4.418, 15.183], [5.439, 1.887, 22.257], [6.635, 5.648, 17.262], [1.943, 7.135, 22.246], [2.244, 0.933, 15.176], [5.444, 7.138, 22.248], [3.693, 5.842, 21.877], [5.29, 9.645, 16.603], [3.691, 4.369, 20.488], [8.942, 9.941, 22.309], [8.946, 1.885, 22.257], [0.178, 2.187, 17.885], [8.778, 3.129, 18.636], [7.252, 1.663, 18.224], [1.942, 1.882, 22.259], [10.011, 6.82, 15.501], [5.442, 4.697, 22.303], [5.071, 4.297, 17.231], [1.887, 8.333, 18.592], [2.034, 2.911, 18.584], [1.942, 3.252, 20.783], [0.194, 7.094, 20.293], [3.695, 7.095, 20.293], [1.947, 9.94, 22.304], [-0.012, 8.67, 16.315], [8.947, 7.136, 22.25], [8.92, 8.589, 18.707], [9.085, 6.332, 17.342], [0.194, 1.842, 20.301], [1.988, 10.574, 13.543], [4.188, 7.995, 16.314], [8.942, 3.254, 20.782], [3.587, 7.364, 18.066], [3.691, 1.843, 20.301], [5.447, 8.506, 20.774], [6.852, 5.928, 12.502], [3.697, 0.59, 21.884], [3.699, 9.622, 20.49], [8.623, 7.722, 14.404], [3.392, 1.428, 18.237], [0.194, 4.369, 20.491], [3.33, 4.145, 11.892], [6.972, 8.41, 16.429], [-0.14, 3.761, 16.703], [2.731, 5.015, 14.008], [3.404, 10.55, 16.588], [8.817, 10.247, 15.031], [3.008, 1.491, 11.841], [5.921, 0.48, 15.198], [6.754, 6.502, 14.912]]}, "run_times": ["melt and quench of 2 cells with the learned potential PET-MAD, 64 runs (153 atoms): 1,870 to 5,090 s each on 4 vCPUs (AMD EPYC, Intel Xeon).", "r²SCAN relaxation, 128 runs (153 atoms): 103 to 1,250 s each on 16 vCPUs (AMD EPYC, Intel Xeon).", "HSE06 single point, 4 runs (153 atoms): 381 to 768 s each on 16 vCPUs (AMD EPYC, Intel Xeon)."]}